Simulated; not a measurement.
{"formula": "LaAgZnGa2", "space_group": "I-4m2", "property": "orbital make-up of the electronic states", "method": {"name": "r²SCAN, with Löwdin's projections of the states", "program": "our DFT code", "known_error": "In our tests on 61 crystals, our DFT code and VASP agreed within 0.05 eV on a centre and 1 point on a share nine times in ten, but another choice of orbitals often changes a share by 10 to 60% of itself, and typically moves a centre by 0.1 eV, or by 0.3 for an early metal's d and 0.7 for a metal's p."}, "notes": ["Our DFT code projects the states on free atoms' orbitals, made orthogonal by Löwdin's method, and our own script averages over energy, so counts and shares are approximate.", "A shell's centre is the mean energy of the middle 80% of its filled states, over all its element's atoms, and its marks are the means around their 10% and 90% points. Its count includes its share of the bonds, so a formally empty shell has one too.", "In our tests against measurement (in arXiv:1505.05245 and arXiv:2007.11150), r²SCAN put the d states of Zn and Cd 1.6 to 3.2 eV too high.", "Energies are from the Fermi level, and states are counted down to −12 eV, or −17 for La 5d, Zn 3d, Ga 4s and Ga 4p. A shell may have gaps between its marks, so its centre is a mean and needn't be a level. Weight in a distant band can pull a mark far out, and the centre too.", "Densities of states are of both spins, and are converged to about 5%, except beside narrow peaks and in dips. Those at the Fermi level are averaged over about 0.1 eV, so beside a steep edge they take in its tail.", "The rest of the states lies in shells that aren't named, such as most elements' outer s, or in no orbital, as between the atoms. Most metals' empty p shells aren't projected on, so their neighbours' counts and shares take in part of that weight.", "The d shell of La is wide enough to take in part of the neighbours' states, so its weight in the filled states and at the Fermi level can be too high.", "The f shell of La is empty in the free atom, so its count is mixed in from other states, and its weight in the filled states and at the Fermi level depends much on the projection."], "structure": {"cell": {"a": 4.373, "c": 10.624}, "sites": [["La", "2a", 0, 0, 0], ["Ag", "2c", 0, 0.5, 0.25], ["Zn", "2d", 0, 0.5, 0.75], ["Ga", "4e", 0, 0, 0.3832]], "relaxed_in": "r²SCAN", "starting_structure": "a calculated one from the Alexandria database"}, "values": {"filled_shells": {"La 5d": {"electrons_per_atom": 2.2, "centre_eV": -2.07, "lower_mark_eV": -6.8, "upper_mark_eV": -0.3}, "La 4f": {"electrons_per_atom": 0.1, "centre_eV": -1.58, "lower_mark_eV": -5.3, "upper_mark_eV": -0.2}, "Ag 4d": {"electrons_per_atom": 9.7, "centre_eV": -5.18, "lower_mark_eV": -6.0, "upper_mark_eV": -4.2}, "Zn 3d": {"electrons_per_atom": 9.9, "centre_eV": -7.33, "lower_mark_eV": -7.7, "upper_mark_eV": -6.9}, "Ga 4s": {"electrons_per_atom": 1.2, "centre_eV": -6.54, "lower_mark_eV": -8.5, "upper_mark_eV": -1.9}, "Ga 4p": {"electrons_per_atom": 2.6, "centre_eV": -2.42, "lower_mark_eV": -6.3, "upper_mark_eV": -0.5}}, "states_at_the_fermi_level_per_eV_per_atom": 0.35, "mean_states_per_eV_per_atom_in_ranges_from_the_fermi_level": {"−1.5 to 0 eV": 0.56, "−0.3 to 0 eV": 0.4, "0 to 0.3 eV": 0.34, "0 to 1.5 eV": 0.29}, "shares_at_the_fermi_level_percent": {"La 5d": 39, "Ga 4p": 38, "La 4f": 5, "Ga 4s": 4, "Ag 4d": 3, "Zn 3d": 1, "the rest": 10}, "states_at_the_fermi_level_per_eV_per_atom_of_its_element": {"La 5d": 0.68, "La 4f": 0.08, "Ag 4d": 0.059, "Zn 3d": 0.011, "Ga 4s": 0.037, "Ga 4p": 0.34}}, "ground_state": {"method": "r²SCAN", "program": "our DFT code", "energy_above_hull_meV_per_atom": 16, "magnetic_order": "none"}, "notes_on_the_results": {"notes": ["Within 1.5 eV of the Fermi level the density of states, per eV and atom and averaged over about 0.1 eV, is highest (0.85) at −0.80 eV. It stays above half of that from −1.48 to −0.18 eV. Within 1.5 eV of the Fermi level it is lowest (0.18) at +0.95 eV."]}, "run_times": {"this_property": ["Our DFT code, r²SCAN single point with density of states (5 atoms, 9×9×9 k-mesh, 16×16×16 k-mesh for the density of states): 51 s on 4 vCPUs (AMD EPYC)."]}}